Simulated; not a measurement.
{"formula": "SrCaPt4", "space_group": "F-43m", "property": "optical response and colour of a metal", "method": {"name": "r²SCAN", "program": "dft", "known_error": "In our tests on 21 metals, its reflectance near 633 nm missed the measured one by 4 percentage points in the median, but by 19 to 28 in copper, TiN and AuAl₂, and in an earlier test by 38 in VN."}, "notes": ["The spectrum is that of independent particles, without local fields or spin–orbit coupling. The free electrons' damping isn't calculated, but taken as 0.1 eV. The transitions between bands are smeared by 0.1 eV, and their lifetimes, which would smooth peaks and dips, are left out.", "A reflectance is a flat surface's at normal incidence, and the colour is that of its mirror reflection in daylight. They and ε are means over polarisations. The film is free-standing and has that mean ε, and the sunlight is AM1.5G. The sphere is far smaller than the wavelength, and a value for a range is a mean over photon energy.", "The lowest plasmon is taken as the first energy at which ε₁ rises through zero with an ε₂ under 2, or under 5 if that zero is sharp. The strongest peak of energy loss can lie far higher."], "structure": {"cell": {"a": 7.739}, "sites": [["Sr", "4a", 0, 0, 0], ["Ca", "4c", 0.25, 0.25, 0.25], ["Pt", "16e", 0.6248, 0.6248, 0.6248]], "relaxed_in": "r²SCAN", "starting_structure": "a calculated one from the Alexandria database"}, "values": {"unscreened_plasma_energy_of_free_electrons_eV": 4.69, "lowest_plasmon_eV": 5.58, "interband_onset_eV": null, "reflectance_percent": {"450 nm": 49, "550 nm": 61, "633 nm": 61, "650 nm": 63}, "permittivity_at_633_nm": {"ε1": -7.5, "ε2": 17}, "interband_ε2": {"0.5 eV": 59, "0.75 eV": 27, "1 eV": 24, "1.25 eV": 23, "1.5 eV": 36, "2 eV": 16, "3 eV": 10, "5 eV": 5.6}, "plasmonic_quality_−ε1/ε2_at_633_nm": 0.44, "colour_CIELAB": {"L*": 81, "a*": -3, "b*": 10, "C*": 10}, "sunlight_absorbed_by_an_opaque_piece_percent": 38, "daylight_through_a_10_nm_film_percent": 28, "absorption_of_a_small_sphere_in_water_um2_per_um3": {"400 to 700 nm": 21, "700 to 1350 nm": 4.9}, "mean_interband_ε2_from_800_to_2500_nm": 30}, "ground_state": {"method": "r²SCAN", "program": "dft", "energy_above_hull_meV_per_atom": 9, "magnetic_order": "none"}, "notes_on_the_results": {"notes": ["The mean ε₁ first rises through zero at 1.19 eV, but with an ε₂ of 23 that is too damped to count as a plasmon. The lowest zero that is sharp, or has little loss, is the plasmon at 5.58 eV.", "Up to 8 eV, the mean ε₂ of the transitions between bands has local peaks of 37 at 1.5 eV and 5.6 at 7.7 eV. It is already over 1 at 0.3 eV, the lowest energy that is looked at, so no onset is given. A clear window, in which it stays under 1 just above the plasmon, is looked for only where the plasmon lies under 5 eV.", "The absorption of a small sphere of it in water has no strong, clear peak between 0.5 and 5 eV, but rises to 86 μm² per μm³ by 5 eV. The sphere's plasmon needs ε₁ near −3.5 and a small ε₂."]}, "run_times": {"this_property": ["r²SCAN single point with independent-particle optics (6 atoms, 8×8×8 k-mesh, 112 bands, k·p interpolation between the k-points): 40 s on 4 vCPUs (AMD EPYC)."]}}